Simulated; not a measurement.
{"material": "Pm-3m TbHg(110) on P4/mmm TiAl(110)", "family": "joints between two conductors", "design": {"substrate": "TiAl", "film": "TbHg", "fit": 1}, "method": "One abrupt interface between two stoichiometric slabs in vacuum, at 0 K, with the film strained to the substrate. Indices are on the axes of each space group's standard setting. Each crystal was relaxed beforehand in r²SCAN+rVV10 in VASP. The learned potential PET-MAD ranked its faces and endings, and with D3 chose the arrangement, and but for magnetic metals and some other magnets set the film's thinning and inner displacements and each slab's far face, which DFT holds as they are. r²SCAN+rVV10 in our DFT code (PAW, 480 eV, dipole correction) relaxed up to 6 Å on each side of the interface, and the same atoms of each slab alone, for up to three pairs of endings. The values are those of the pair with the highest work of separation less the cost of its two cuts, which is the potential's less what the bare slabs gain in DFT.", "check_against_measurements": {"summary": "The works were compared with published values for 30 pairs. The 6 pairs of solid elements, whose values rest on estimated surface energies, were 0.27 J/m² off (root mean square), but the 24 of a metal on a carbide, nitride or boride, mostly measured as liquid drops and then raised by 28% (the median by which the solid metals' calculated surface energies exceed their liquids' measured surface tensions), were 1.3 J/m² too high on average, and their differences hardly beat predicting none (1.15 against 1.26 J/m²). The work functions of 41 faces, nearly all of elements, were 0.31 eV off, and 0.11 eV too low on average. Works between other compounds, and the distance, are unchecked. About a fifth of the library was added after this comparison: most of its magnets, ordered alloys and semimetals, every crystal of over 24 atoms, and those with Pr, Nd or a noble gas.", "properties": {"work of separation": {"bar": "missed, with an error in a change of 1.18 J/m², against a bar of 0.45 and 1.44 for predicting no change", "least_change_taken_as_resolved": "1.45 J/m²"}, "contact potential": {"bar": "missed, with an error in a change of 0.41 eV, against a bar of 0.30 and 0.82 for predicting no change", "least_change_taken_as_resolved": "0.45 eV"}}}, "known_limit": "Where our DFT code holds a lanthanide's 4f shell in the core, it uses pslibrary's PAW files with an added f projector. That projector was set by agreement with VASP, so a repeat in VASP isn't wholly independent.", "warnings": ["The 4f electrons of Tb are held in the core, as for a trivalent atom, by pslibrary's PAW files with an added f projector that was set by agreement with VASP.", "Nothing tests how far the two crystals would react in time, or whether this interface could be grown. Other faces, endings or oxygen contents can give very different values."], "substrate": {"formula": "TiAl", "space_group": "P4/mmm", "lattice_lengths_A": [2.806, 2.806, 4.061], "face": "(110)", "cells_in_the_ending": 1, "outer_planes_before_relaxing": "TiAl, TiAl at 2.0 Å", "on_the_relaxed_bare_face": "each element's outermost atom lies at a depth of 0.0 Å for Al and 0.0 Å for Ti", "bare_work_function_eV": 4.2}, "film": {"formula": "TbHg", "space_group": "Pm-3m", "lattice_lengths_A": [3.695, 3.695, 3.695], "face": "(110)", "cells_in_the_ending": 1, "outer_planes_before_relaxing": "TbHg, TbHg at 2.6 Å", "on_the_relaxed_bare_face": "each element's outermost atom lies at a depth of 0.0 Å for Tb and 0.0 Å for Hg", "note": "The lattice lengths are the unstrained crystal's, and the bare levels the strained film's.", "bare_work_function_eV": 3.77}, "fit": "5 cells of TbHg(110) on 6 of TiAl(110), with [1-12] along [2-2-1], in 96.7 Å² and 122 atoms; the film is strained by +2.6% and −2.3% in the plane and +0.5% along its normal", "values": {"work_of_separation_J_per_m2": 2.2, "shortest_distance_across_A": 2.71, "contact_potential_eV": -0.43}, "standard_errors": {}, "definitions": {"work_of_separation_J_per_m2": "The energy to part the interface into two relaxed slabs, with the film still strained.", "shortest_distance_across_A": "The shortest distance between an atom of the substrate and one of the film.", "contact_potential_eV": "The film's work function less the substrate's, on the bare faces that join."}, "search": ["the learned potential PET-MAD, with D3's dispersion, relaxed 32 placings, and has a work of separation of 2.49 J/m² for this one", "TiAl ends, before relaxing and in one cell of its face, in TiAl, TiAl at 2.0 Å", "TbHg ends, before relaxing and in one cell of its face, in TbHg, TbHg at 2.6 Å", "TiAl's (110) is (100) on the fcc-like axes that are often used for it", "the potential has no spin, and was given Y in place of Tb"], "other_endings": [], "bonding": "shortest distance across 2.71 Å (Hg–Al, the film's atom first); contacts within 1.17 times their covalent radii and 0.7 Å of both atoms' shortest: Hg–Al 2.1 per nm² at 2.71–2.78 Å, Hg–Ti 6.2 per nm² at 2.76–3.08 Å, Tb–Al 7.2 per nm² at 2.91–3.42 Å, Tb–Ti 5.2 per nm² at 3.03–3.59 Å", "structure": {"cell_A": [[7.937, 4.061, 0.0], [-7.937, 8.123, 0.0], [0.0, 0.0, 36.0]], "symbols": "Ti Al Ti Al Ti Al Ti Al Ti Al Ti Al Ti Al Ti Al Ti Al Ti Al Ti Al Ti Al Ti Al Ti Al Ti Al Ti Al Ti Al Ti Al Ti Al Ti Al Ti Al Ti Al Ti Al Ti Al Ti Al Ti Al Ti Al Ti Al Ti Al Ti Al Ti Al Ti Al Ti Al Ti Al Ti Al Ti Al Tb Hg Tb Hg Tb Hg Tb Hg Tb Hg Tb Hg Tb Hg Tb Hg Tb Hg Tb Hg Tb Hg Tb Hg Tb Hg Tb Hg Tb Hg Tb Hg Tb Hg Tb Hg Tb Hg Tb Hg Tb Hg Tb Hg Tb Hg Tb Hg Tb Hg", "substrate_atoms": 72, "positions_from_the_learned_potential_A": [[-1.99, 4.06, 6.54], [-0.0, 6.09, 6.54], [3.97, 8.12, 8.51], [-1.98, 6.09, 8.47], [-1.98, 4.06, 10.47], [-3.97, 6.09, 10.47], [-3.97, 4.08, 12.43], [-1.98, 6.09, 12.46], [-2.01, 4.07, 14.43], [-3.96, 6.12, 14.46], [3.84, 8.08, 16.4], [-1.98, 6.1, 16.41], [-1.99, 8.12, 6.54], [-0.0, 10.15, 6.54], [-3.97, 8.12, 8.51], [-1.98, 10.15, 8.47], [-1.98, 8.12, 10.47], [-3.97, 10.15, 10.47], [-3.95, 8.12, 12.42], [-1.97, 10.15, 12.44], [-1.95, 8.12, 14.45], [-3.93, 10.14, 14.39], [-3.96, 8.22, 16.45], [-1.83, 10.17, 16.46], [-5.96, 8.12, 6.54], [-3.97, 10.15, 6.54], [0.0, 12.18, 8.51], [1.98, 2.03, 8.47], [-5.95, 8.12, 10.47], [-0.0, 2.03, 10.47], [7.93, 4.06, 12.42], [1.98, 2.03, 12.42], [-5.94, 8.12, 14.34], [-0.04, 2.04, 14.38], [0.03, 0.14, 16.39], [1.99, 2.02, 16.11], [1.98, 4.06, 6.54], [3.97, 6.09, 6.54], [0.0, 4.06, 8.51], [1.98, 6.09, 8.47], [1.98, 4.06, 10.47], [-0.0, 6.09, 10.47], [-0.02, 4.07, 12.42], [1.98, 6.09, 12.43], [1.97, 4.06, 14.32], [-0.01, 6.07, 14.47], [0.01, 3.92, 16.45], [1.99, 6.0, 16.34], [1.98, 8.12, 6.54], [-3.97, 6.09, 6.54], [0.0, 8.12, 8.51], [1.98, 10.15, 8.47], [1.98, 8.12, 10.47], [-0.0, 10.15, 10.47], [-0.0, 8.12, 12.44], [1.98, 10.15, 12.43], [1.98, 8.13, 14.41], [0.01, 10.17, 14.43], [0.13, 8.15, 16.44], [-5.97, 6.18, 16.41], [5.95, 4.06, 6.54], [-0.0, 2.03, 6.54], [3.97, 4.06, 8.51], [5.95, 6.09, 8.47], [5.95, 4.06, 10.47], [3.97, 6.09, 10.47], [3.98, 4.06, 12.42], [5.94, 6.1, 12.44], [5.95, 4.06, 14.41], [3.95, 6.08, 14.4], [3.92, 3.98, 16.39], [5.79, 6.1, 16.42], [-2.87, 4.68, 29.4], [1.89, 8.34, 29.46], [-5.26, 5.9, 26.81], [4.27, 7.12, 26.82], [-2.87, 4.68, 24.19], [1.89, 8.33, 24.19], [-5.24, 5.83, 21.59], [4.31, 7.12, 21.65], [-2.62, 4.56, 18.98], [2.02, 8.34, 18.75], [0.3, 11.17, 29.4], [5.06, 2.65, 29.46], [5.86, 4.27, 26.81], [-0.49, 9.56, 26.82], [0.3, 11.18, 24.19], [5.06, 2.65, 24.19], [5.86, 4.28, 21.54], [-0.53, 9.53, 21.66], [0.25, 10.89, 19.05], [4.97, 2.81, 18.87], [3.48, 5.49, 29.4], [0.3, 5.09, 29.46], [1.09, 6.71, 26.81], [2.69, 3.87, 26.82], [3.48, 5.49, 24.19], [0.3, 5.09, 24.19], [1.07, 6.77, 21.5], [2.66, 3.92, 21.62], [3.55, 5.66, 19.01], [0.35, 5.47, 18.75], [-1.29, 7.93, 29.4], [-4.46, 7.52, 29.46], [-3.67, 9.15, 26.81], [-2.07, 6.31, 26.82], [-1.29, 7.93, 24.19], [-4.46, 7.52, 24.19], [-3.7, 9.15, 21.54], [-2.09, 6.3, 21.6], [-1.6, 7.99, 18.94], [-4.67, 7.48, 19.03], [1.89, 2.24, 29.4], [-1.29, 1.84, 29.46], [-0.49, 3.46, 26.81], [1.1, 0.62, 26.82], [1.89, 2.24, 24.19], [-1.29, 1.84, 24.19], [-0.46, 3.49, 21.47], [1.11, 0.6, 21.58], [1.91, 2.31, 18.98], [-1.08, 1.63, 18.87]], "relaxed_positions_A": [[-1.99, 4.06, 6.54], [-0.0, 6.09, 6.54], [3.97, 8.12, 8.51], [-1.98, 6.09, 8.47], [-1.98, 4.06, 10.47], [-3.97, 6.09, 10.47], [-3.97, 4.08, 12.43], [-1.98, 6.1, 12.47], [-2.01, 4.06, 14.44], [-3.97, 6.12, 14.49], [3.81, 8.08, 16.4], [-1.98, 6.1, 16.4], [-1.99, 8.12, 6.54], [-0.0, 10.15, 6.54], [-3.97, 8.12, 8.51], [-1.98, 10.15, 8.47], [-1.98, 8.12, 10.47], [-3.97, 10.15, 10.47], [-3.95, 8.12, 12.42], [-1.97, 10.15, 12.46], [-1.94, 8.13, 14.46], [-3.92, 10.15, 14.41], [-3.98, 8.2, 16.47], [-1.84, 10.16, 16.45], [-5.96, 8.12, 6.54], [-3.97, 10.15, 6.54], [0.0, 12.18, 8.51], [1.98, 2.03, 8.47], [-5.95, 8.12, 10.47], [-0.0, 2.03, 10.47], [7.93, 4.06, 12.41], [1.98, 2.03, 12.42], [-5.95, 8.13, 14.35], [-0.04, 2.04, 14.4], [0.02, 0.15, 16.42], [2.0, 2.03, 16.13], [1.98, 4.06, 6.54], [3.97, 6.09, 6.54], [0.0, 4.06, 8.51], [1.98, 6.09, 8.47], [1.98, 4.06, 10.47], [-0.0, 6.09, 10.47], [-0.02, 4.07, 12.41], [1.98, 6.09, 12.44], [1.98, 4.05, 14.32], [-0.01, 6.06, 14.48], [0.01, 3.95, 16.45], [1.99, 5.97, 16.35], [1.98, 8.12, 6.54], [-3.97, 6.09, 6.54], [0.0, 8.12, 8.51], [1.98, 10.15, 8.47], [1.98, 8.12, 10.47], [-0.0, 10.15, 10.47], [-0.0, 8.11, 12.43], [1.98, 10.16, 12.45], [1.97, 8.13, 14.42], [0.01, 10.18, 14.46], [0.15, 8.13, 16.45], [-5.98, 6.2, 16.42], [5.95, 4.06, 6.54], [-0.0, 2.03, 6.54], [3.97, 4.06, 8.51], [5.95, 6.09, 8.47], [5.95, 4.06, 10.47], [3.97, 6.09, 10.47], [3.98, 4.06, 12.41], [5.94, 6.1, 12.45], [5.96, 4.06, 14.42], [3.95, 6.07, 14.43], [3.95, 3.97, 16.41], [5.8, 6.12, 16.42], [-2.88, 4.66, 29.37], [1.88, 8.32, 29.44], [-5.27, 5.89, 26.79], [4.26, 7.11, 26.8], [-2.88, 4.67, 24.16], [1.88, 8.32, 24.16], [-5.24, 5.82, 21.61], [4.32, 7.1, 21.68], [-2.67, 4.59, 19.0], [1.96, 8.3, 18.75], [0.29, 11.16, 29.37], [5.05, 2.64, 29.44], [5.85, 4.26, 26.79], [-0.5, 9.54, 26.8], [0.29, 11.17, 24.16], [5.05, 2.64, 24.16], [5.87, 4.25, 21.53], [-0.51, 9.51, 21.7], [0.25, 10.87, 19.07], [4.95, 2.76, 18.88], [3.47, 5.48, 29.37], [0.29, 5.07, 29.44], [1.08, 6.7, 26.79], [2.68, 3.86, 26.8], [3.47, 5.48, 24.16], [0.29, 5.07, 24.16], [1.09, 6.76, 21.53], [2.67, 3.91, 21.63], [3.54, 5.66, 19.04], [0.34, 5.41, 18.81], [-1.3, 7.91, 29.37], [-4.47, 7.51, 29.44], [-3.68, 9.14, 26.79], [-2.09, 6.29, 26.8], [-1.3, 7.92, 24.16], [-4.47, 7.51, 24.16], [-3.69, 9.11, 21.57], [-2.07, 6.29, 21.58], [-1.59, 8.0, 18.98], [-4.66, 7.46, 19.04], [1.88, 2.23, 29.37], [-1.3, 1.83, 29.44], [-0.5, 3.45, 26.79], [1.09, 0.61, 26.8], [1.88, 2.23, 24.16], [-1.3, 1.82, 24.16], [-0.45, 3.49, 21.48], [1.11, 0.57, 21.57], [1.9, 2.31, 19.03], [-1.1, 1.63, 18.88]], "largest_force_eV_per_A": 0.021}, "run_times": ["structure search with the learned potential PET-MAD and D3 (122 atoms): 132 s on 16 vCPUs (AMD EPYC).", "r²SCAN+rVV10 relaxation of a slab in our DFT code, 3 runs (50 to 122 atoms): 53 to 455 s each on 16 vCPUs (Intel Xeon).", "r²SCAN+rVV10 single point of a slab in our DFT code, 3 runs (50 to 122 atoms): 70 to 532 s each on 16 vCPUs (Intel Xeon)."]}